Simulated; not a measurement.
{"formula": "MnS", "space_group": "F-43m", "property": "the optical frequencies, with the atoms that move in each", "method": {"name": "lattice dynamics at Γ, starting from the crystal as relaxed in r²SCAN+rVV10", "program": "our DFT code", "run_in": "r²SCAN+rVV10", "as_run": ["Our DFT code calculated the vibrations at Γ from displacements in r²SCAN+rVV10, for the relaxed crystal, in its magnetic order and averaged over that order's domains."], "in_general": "The harmonic frequencies at the zone centre of the primitive cell are calculated in the ground state's own method and magnetic order, for a metal or an insulator. They leave out the longitudinal shift, anharmonicity and the rest of the zone, so they can't show that a crystal is stable. Against 15 or more crystals' measurements, r²SCAN's and HSE06's highest frequency was typically 2 or 3% off, more if soft. Our DFT code gives the force constants, or VASP the forces on displaced atoms, from which our own scripts take them. The scripts impose the crystal's symmetry and the acoustic sum rule, and find the modes."}, "notes": ["Our DFT code calculated the vibrations at Γ from displacements in r²SCAN+rVV10, for the relaxed crystal, in its magnetic order and averaged over that order's domains."], "values": {"lowest_optical_vibration_at_Γ_in_cm⁻¹": 292, "highest_vibration_at_Γ_without_the_longitudinal_shift_in_cm⁻¹": 292}, "structure": {"cell": {"a": 5.515}, "sites": [["Mn", "4a", 0, 0, 0], ["S", "4c", 0.25, 0.25, 0.25]], "relaxed_in": "r²SCAN+rVV10", "starting_structure": "a measured one from the Crystallography Open Database"}, "notes_on_the_results": {"notes": ["Optical vibrations at Γ in cm⁻¹: 292 (×3). Its kinetic energy is 63% S and 37% Mn. In a polar crystal these are the transverse frequencies.", "Each element's frequency in cm⁻¹, if one of its atoms moved in every primitive cell, all in step, with the other atoms held, as a root mean square over sites and directions: Mn 177 and S 232. That leaves out the forces between an atom and its own copies, the nearest 3.9 Å away, so an atom that moved alone could be far faster. The root mean square of all the frequencies at Γ, with the three acoustic ones as zero, is 207 cm⁻¹."]}, "run_times": {"this_calculation": ["Our DFT code, r²SCAN+rVV10 finite-difference Γ-point phonons with their ground state (8 atoms, 5×5×5 k-mesh, spin-polarised): 3.4 min on 16 vCPUs (Intel Xeon)."]}}